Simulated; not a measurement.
{"formula": "Ti2NbTe", "space_group": "P4/mmm", "property": "Bader charges", "method": {"name": "r²SCAN, with Bader's analysis of the density", "program": "our DFT code", "known_error": "In our tests on over 100 crystals, our DFT code's and VASP's mean charges of an element differed by 0.01 e in the median, and by about 0.3 e at most, in perchlorates, where our DFT code's match a calculation with all the electrons."}, "notes": ["A Bader charge is not an oxidation state: in a salt it's usually smaller, and in an alloy it also counts how the atoms share the space.", "Our own script averages the atoms' charges, and gives any maximum of the density on a bond between two like atoms of a non-metal or metalloid to those atoms.", "Electrons between the atoms, as in an electride, count as an atom's unless the density has a maximum there.", "The values leave out spin–orbit coupling."], "structure": {"cell": {"a": 3.52, "c": 5.895}, "sites": [["Ti", "2g", 0, 0, 0.2415], ["Nb", "1c", 0.5, 0.5, 0], ["Te", "1d", 0.5, 0.5, 0.5]], "relaxed_in": "r²SCAN", "starting_structure": "a calculated one from the Alexandria database"}, "values": {"mean_charges_e": {"Ti": 0.83, "Nb": -0.43, "Te": -1.24}, "mean_basin_volumes_Å3": {"Ti": 12.7, "Nb": 21.2, "Te": 26.3}}, "ground_state": {"method": "r²SCAN", "program": "our DFT code", "energy_above_hull_meV_per_atom": 65, "magnetic_order": "none"}, "run_times": {"this_property": ["Our DFT code, r²SCAN single point with Bader charges (4 atoms, 2,904 k-points): 19 s on 4 vCPUs (AMD EPYC)."]}}